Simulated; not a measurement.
{"formula": "Sr2MgSi2O7", "space_group": "P-42_1m", "property": "the gap, split-off energies, and Rashba and valley splittings of an insulator", "method": {"name": "a study of the band edges with spin–orbit coupling, starting from the crystal as relaxed in r²SCAN", "program": "dft", "settings": {"functional": "r2SCAN"}, "run_in": "r²SCAN with spin–orbit coupling", "as_run": ["The DFT code calculated the crystal again in r²SCAN with spin–orbit coupling, self-consistently and with no atom moved."], "in_general": "The DFT code finds the band edges self-consistently with spin–orbit coupling, on the ground state's structure. A Rashba or other linear coefficient is half the slope at which the spins' branches part, from where time reversal joins them. In r²SCAN, split-off energies lie typically 5% under the measurements in Carrier and Wei (arXiv:cond-mat/0403409). One giant Rashba splitting matches Sakano's photoemission (arXiv:1205.3005). The gaps are too narrow. The DFT code gives the levels and spins. Our own scripts take their differences and slopes, and take the crystal field out of a split-off energy by Hopfield's model."}, "notes": ["The DFT code calculated the crystal again in r²SCAN with spin–orbit coupling, self-consistently and with no atom moved."], "structure": {"cell": {"a": 8.013, "c": 5.163}, "sites": [["Sr", "4e", 0.1653, 0.6653, 0.492], ["Mg", "2a", 0, 0, 0], ["Si", "4e", 0.3613, 0.8613, 0.0561], ["O", "2c", 0, 0.5, 0.8369], ["O", "4e", 0.3601, 0.8601, 0.7454], ["O", "8f", 0.0794, 0.1899, 0.8019]], "relaxed_in": "r²SCAN", "starting_structure": "a measured one from the Crystallography Open Database"}, "values": {"band_gap_with_spin–orbit_coupling_in_r²SCAN_in_eV": 5.26, "split-off_energy_of_the_valence_edge_in_r²SCAN_in_eV": null, "spin_splitting_at_the_valence_edge_in_r²SCAN_in_meV": 0, "linear_coefficient_of_the_valence_edge's_spin_splitting_in_r²SCAN_in_eV_Å": 0.0, "share_of_Rashba's_pattern_in_the_valence_edge's_spins_in_r²SCAN_in_%": 0, "share_of_the_valence_edge's_spins_on_one_axis_in_r²SCAN_in_%": null, "overall_share_of_the_valence_edge's_spins_on_one_axis_in_r²SCAN_in_%": null, "split-off_energy_of_the_conduction_edge_in_r²SCAN_in_eV": null, "spin_splitting_at_the_conduction_edge_in_r²SCAN_in_meV": 0, "linear_coefficient_of_the_conduction_edge's_spin_splitting_in_r²SCAN_in_eV_Å": 0.0, "share_of_Rashba's_pattern_in_the_conduction_edge's_spins_in_r²SCAN_in_%": 0, "share_of_the_conduction_edge's_spins_on_one_axis_in_r²SCAN_in_%": null, "overall_share_of_the_conduction_edge's_spins_on_one_axis_in_r²SCAN_in_%": null, "valley_splitting_of_the_valence_edge_in_r²SCAN_in_meV": 0}, "notes_on_the_results": {"notes": ["Band gap with the coupling: 5.26 eV, indirect, from Z to Γ, against 5.26 eV without it.", "Without the coupling, neither edge is a threefold level that lies clear of the other bands, so no split-off energy is given.", "Spins at the valence edge: the band's two branches lie within 1 meV of each other. Near Z they have no splitting that is linear in k, or one with a coefficient under 0.05 eV Å.", "Spins at the conduction edge: the band's two branches lie within 1 meV of each other. Near Γ they have no splitting that is linear in k, or one with a coefficient under 0.05 eV Å."]}, "run_times": {"this_calculation": ["r²SCAN+SOC single point with band energies (24 atoms, 24 k-points, with a search for the band edges over many further k-points): 2.2 min on 16 vCPUs (Intel Xeon)."]}}